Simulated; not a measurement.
{"formula": "Sr2PtAuGa4", "space_group": "Amm2", "property": "electric field gradients and quadrupole couplings", "method": {"name": "r²SCAN", "program": "dft", "known_error": "These runs use's own PAW data, which differ from the ground state's."}, "notes": ["The gradients are for atoms at rest. Vzz is the tensor's principal value of largest size. A coupling is the size of eQVzz/h, for the isotope's tabulated quadrupole moment Q (Stone, IAEA, INDC(NDS)-0833, 2021). A site's number counts its element's sites in the structure's order.", "Spin–orbit coupling is left out, which can move the gradients at and beside Pt and Au. In our tests it moved some heavy elements' by next to nothing, and Bi's in Bi₂Se₃ by over half.", "We haven't compared a gradient at Pt with measurement, so the known error doesn't cover it."], "caution": "Some of these results are doubtful; see the notes after them.", "structure": {"cell": {"a": 7.247, "b": 4.263, "c": 11.407}, "sites": [["Sr", "2a", 0, 0, 0], ["Sr", "2b", 0.5, 0, 0.1163], ["Pt", "2a", 0, 0, 0.2753], ["Au", "2b", 0.5, 0, 0.838], ["Ga", "4c", 0.1856, 0, 0.7192], ["Ga", "4c", 0.3021, 0, 0.3961]], "relaxed_in": "r²SCAN", "starting_structure": "a calculated one from the Open Quantum Materials Database"}, "values": {"sites": {"Sr1": {"Vzz_1e21_V_per_m2": 6.92, "asymmetry": 0.99, "isotope": "87Sr", "quadrupole_coupling_size_MHz": 51.0, "highest_NQR_line_MHz": 7.78}, "Sr2": {"Vzz_1e21_V_per_m2": 5.67, "asymmetry": 0.76, "isotope": "87Sr", "quadrupole_coupling_size_MHz": 41.8, "highest_NQR_line_MHz": 6.62}, "Pt": {"Vzz_1e21_V_per_m2": -11.8, "asymmetry": 0.96}, "Au": {"Vzz_1e21_V_per_m2": -10.8, "asymmetry": 0.93, "Vzz_axis": "along b", "isotope": "197Au", "quadrupole_coupling_size_MHz": 142, "highest_NQR_line_MHz": 80.9}, "Ga1": {"Vzz_1e21_V_per_m2": 7.56, "asymmetry": 0.24, "isotope": "69Ga", "quadrupole_coupling_size_MHz": 31.3, "highest_NQR_line_MHz": 15.8}, "Ga2": {"Vzz_1e21_V_per_m2": 5.0, "asymmetry": 0.52, "isotope": "69Ga", "quadrupole_coupling_size_MHz": 20.7, "highest_NQR_line_MHz": 10.8}}}, "ground_state": {"method": "r²SCAN", "program": "dft", "energy_above_hull_meV_per_atom": 57, "magnetic_order": "none"}, "notes_on_the_results": {"notes": ["By Löwdin's projections in the DFT code, Au's d orbitals hold 9.52 electrons, and dxy + dx²−y² − (dxz + dyz)/2 − dz² is +0.01, with z along the axis of Vzz. These counts move charge from anions to cations, so they compare only between sites with like neighbours, and to about 0.03 electron. A positive imbalance makes Vzz more positive, but uneven p orbitals, which aren't counted, often outweigh it.", "The gradient at Pt is what is left of large parts that cancel.", "The gradient at Au is less sure than the known error says. Those of linear gold(I) were 11 to 38% too small, and those of square-planar gold(III) up to 1.9 mm/s off, most of all where the measured one is near zero.", "At Sr1, Sr2, Pt, Ga1 and Ga2, a coarser mesh of k-points may change the gradient by up to a quarter, or by 0.04 × 10²¹ V/m² where it is small.", "Where the asymmetry is near 1, Vzz's sign and axis say little."]}, "run_times": {"this_property": ["r²SCAN single point with electric field gradients (8 atoms, 2,240 k-points): 1.8 min on 4 vCPUs (Intel Xeon).", "r²SCAN single point with electric field gradients on a coarser k-mesh as a check (8 atoms, 1,120 k-points): 97 s on 4 vCPUs (Intel Xeon).", "r²SCAN single point (8 atoms, 540 k-points): 58 s on 4 vCPUs (AMD EPYC).", "Together these used 17 vCPU-minutes."]}}